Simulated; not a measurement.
{"formula": "C14H14N4S4", "space_group": "C2/c", "property": "Bader charges", "method": {"name": "r²SCAN+rVV10, with Bader's analysis of the density", "program": "our DFT code", "known_error": "In our tests on over 100 crystals, our DFT code's and VASP's mean charges of an element differed by 0.01 e in the median, and by about 0.3 e at most, in perchlorates, where our DFT code's match a calculation with all the electrons."}, "notes": ["Sites are numbered by element in the order of the structure's list, and are given only where an element's atoms differ by 0.05 e or more.", "A Bader charge is not an oxidation state: in a salt it's usually smaller, and in an alloy it also counts how the atoms share the space.", "Our own script averages the atoms' charges, and gives any maximum of the density on a bond between two like atoms of a non-metal or metalloid to those atoms.", "The remaining notes are on the crystal's structure and ground state.", "In a crystal of molecules, the gap in r²SCAN+rVV10 was typically 35 to 45% narrower than by G₀W₀ in our tests."], "structure": {"cell": {"a": 17.673, "b": 9.006, "c": 10.982, "beta": 115.12}, "sites": [["C", "8f", 0.0409, 0.2322, 0.2992], ["C", "8f", 0.0418, 0.4994, 0.7982], ["C", "8f", 0.082, 0.3657, 0.3468], ["C", "8f", 0.0889, 0.3583, 0.8527], ["C", "8f", 0.1179, 0.1261, 0.024], ["C", "8f", 0.1834, 0.1069, 0.6123], ["C", "8f", 0.2142, 0.2499, 0.683], ["H", "8f", 0.0729, 0.1284, 0.3384], ["H", "8f", 0.0726, 0.2706, 0.7774], ["H", "8f", 0.1466, 0.3671, 0.4209], ["H", "8f", 0.1562, 0.3767, 0.8961], ["H", "8f", 0.1633, 0.3306, 0.6554], ["H", "8f", 0.2384, 0.2052, 0.3455], ["H", "8f", 0.2401, 0.234, 0.7919], ["N", "8f", 0.1719, 0.0863, 0.9772], ["N", "8f", 0.2089, 0.0468, 0.5284], ["S", "8f", 0.062, 0.2912, 0.9868], ["S", "8f", 0.1081, -0.0013, 0.1348]], "relaxed_in": "r²SCAN+rVV10", "starting_structure": "a measured one from the Crystallography Open Database"}, "values": {"mean_charges_e": {"C": 0.08, "H": 0.07, "N": -0.76, "S": 0.23}, "charges_of_unlike_sites_e": {"C1": -0.05, "C2": -0.02, "C3": -0.04, "C4": -0.09, "C5": 0.27, "C6": 0.48, "C7": -0.01, "S1": 0.19, "S2": 0.27}, "mean_basin_volumes_Å3": {"C": 9.9, "H": 6.1, "N": 14.8, "S": 25.6}}, "ground_state": {"method": "r²SCAN+rVV10", "program": "our DFT code", "energy_above_hull_meV_per_atom": 251, "magnetic_order": "none"}, "notes_on_the_results": {"notes": ["The basins leave out 3% of the cell, where the density is under 0.001 electrons per bohr³.", "The remaining notes are on the crystal's structure and ground state.", "Its volume ends 7% smaller than in the measured structure from which it began. The calculation leaves out thermal and zero-point expansion."]}, "run_times": {"this_property": ["Our DFT code, r²SCAN+rVV10 single point with Bader charges (72 atoms, 48 k-points): 67 s on 16 vCPUs (Intel Xeon)."]}}